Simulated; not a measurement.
{"material": "amorphous Zr₄₁Hf₃₇Ge₂₂ oxide", "nominal_atomic_percent": {"Ge": 7.33, "Hf": 12.33, "O": 66.67, "Zr": 13.67}, "how_its_cells_were_made": "The learned potential PET-MAD-S 1.6 cooled 6 melts of about 100 atoms (starting temperature 4000 to 4400 K) at 87 to 97 K/ps, with its pressure corrected to DFT's, to 45% of their starting temperature, and then to 300 K in a few ps. VASP, in r²SCAN+rVV10 without spin, then relaxed each glass's atoms and volume at 0 K. Springs kept the hot anions from pairing. So fast a quench leaves more disorder than a real glass has, and the composition may really crystallise or unmix.", "cell": "Number 1 of 6. One cell's values scatter about the glass's.", "atoms_in_the_cell": {"Ge": 7, "Hf": 12, "O": 66, "Zr": 14}, "structure": {"method": "A learned potential's quench, last relaxed in r²SCAN+rVV10 by our DFT code.", "cubic_cell_side_angstrom": 10.677, "positions_angstrom": {"Ge": [[5.41, 10.57, 1.72], [8.7, 3.71, 0.68], [5.32, 7.06, 10.46], [7.99, 6.11, 7.07], [8.56, 7.0, 4.18], [2.15, 4.87, 7.37], [2.34, 8.0, 8.24]], "Hf": [[4.0, 7.55, 2.93], [6.49, 9.57, 4.37], [7.13, 9.03, 7.95], [4.73, 7.04, 5.87], [9.06, 10.17, 1.62], [4.03, 1.32, 4.14], [4.47, 10.33, 9.44], [0.28, 5.66, 9.81], [2.0, 9.6, 4.37], [8.51, 7.44, 10.6], [9.3, 3.46, 7.65], [5.23, 2.81, 0.54]], "O": [[4.59, 3.28, 4.23], [8.64, 7.45, 5.94], [10.16, 0.42, 2.94], [2.32, 6.02, 2.93], [3.79, 8.01, 7.36], [1.25, 4.02, 10.54], [7.76, 4.65, 8.19], [8.08, 10.58, 5.36], [6.74, 7.2, 0.79], [0.97, 8.76, 7.46], [1.25, 6.4, 0.74], [3.18, 7.99, 4.74], [6.12, 8.67, 6.27], [3.32, 0.94, 10.65], [4.93, 1.56, 2.23], [3.64, 3.53, 10.27], [4.28, 9.51, 0.85], [1.67, 5.3, 5.76], [2.24, 3.14, 7.8], [2.39, 3.41, 2.39], [2.15, 8.67, 2.4], [0.74, 0.88, 8.56], [0.53, 3.54, 4.07], [2.04, 6.26, 8.65], [0.65, 0.04, 5.61], [10.32, 7.55, 9.49], [8.43, 9.46, 10.04], [3.93, 5.16, 6.99], [2.26, 0.54, 2.99], [0.23, 9.83, 0.4], [3.43, 0.8, 8.16], [10.01, 6.09, 3.67], [8.42, 8.7, 3.82], [5.99, 2.91, 6.68], [7.57, 5.64, 3.78], [3.23, 10.66, 5.56], [9.69, 3.41, 2.1], [9.09, 9.59, 7.56], [6.2, 2.84, 9.46], [2.52, 9.13, 9.63], [9.15, 5.42, 0.16], [7.05, 3.67, 1.29], [9.06, 5.0, 6.15], [9.53, 7.98, 1.58], [7.44, 3.07, 4.09], [8.53, 1.1, 0.67], [5.87, 0.69, 0.1], [1.08, 1.51, 0.75], [6.31, 5.9, 6.55], [9.36, 2.61, 5.76], [0.34, 8.44, 4.29], [4.45, 5.74, 4.16], [2.55, 2.39, 5.2], [6.25, 0.06, 8.37], [3.98, 6.82, 0.93], [5.79, 0.76, 4.91], [5.53, 8.48, 9.37], [4.61, 9.87, 3.3], [0.23, 4.61, 8.07], [4.75, 4.42, 1.74], [7.01, 10.1, 2.32], [8.28, 1.67, 7.74], [7.84, 7.18, 8.52], [5.31, 5.65, 9.49], [5.75, 7.71, 3.97], [9.06, 2.98, 9.78]], "Zr": [[2.77, 4.9, 1.04], [7.35, 1.82, 5.78], [10.56, 9.62, 9.04], [0.61, 7.21, 2.51], [2.06, 1.17, 6.76], [9.3, 4.06, 4.28], [2.02, 2.24, 9.73], [2.11, 10.29, 1.0], [5.63, 4.33, 7.98], [0.66, 2.11, 2.62], [2.69, 4.33, 4.3], [9.73, 9.48, 5.58], [5.98, 4.38, 3.34], [7.57, 1.29, 9.59]]}}, "density": {"method": "The volume that VASP's r²SCAN+rVV10 gave after the learned potential's quench.", "known_error": "It was 4% from the measured density (root mean square) in 45 oxide glasses and dense films.", "g_per_cm3": 6.8}, "thermal_conductivity": {"method": "Calculated by the harmonic theory of Allen and Feldman, in r²SCAN+rVV10 without spin, by our plane-wave PAW DFT code. That relaxed the cell's atoms again at its volume, to 0.003 eV/Å, and found its force constants by perturbation theory, at 500 eV and Γ. They were interpolated to 4×4×4 wavevectors, with the long-ranged forces of the Born charges. A mode's diffusivity sums its couplings to the others by the heat flux, and we gave that sum's delta function a Gaussian's standard deviation of 1.1 meV, which is four spacings of the lower half of the modes. The modes have Bose–Einstein statistics, and the structure is frozen at every temperature. Anharmonicity, the long free paths of sound waves, any electrons' heat and a film's interfaces are left out.", "known_error": "It usually reads low, and it failed its check on films. For about 55 bulk oxide glasses at room temperature, it gave a median 0.8 of the measured value, and 0.65 to 1.1 for eight in ten. About a quarter of those were measured as diffusivities, which we multiplied by our own heat capacities. For 19 oxide and nitride films the median was 0.8 too, but that range was 0.5 to 1.6, and it predicted the changes between one laboratory's films no better than assuming none. In–Zn and In–Ga–Zn oxides read 0.45 to 0.75, and no oxide of Hf or Zr could be checked. Other temperatures are nearly unchecked, and the cold values can be much lower still, as Si₃N₄'s was at 100 K.", "at_300_k_w_per_m_k": 0.854, "along_x_y_and_z_at_300_k_w_per_m_k": [0.834, 0.881, 0.847], "by_temperature_w_per_m_k": {"100 K": 0.405, "150 K": 0.572, "200 K": 0.697, "250 K": 0.788, "300 K": 0.854, "400 K": 0.937, "500 K": 0.984, "600 K": 1.01}}, "dielectric_response": {"method": "Perturbation theory in r²SCAN+rVV10 by our DFT code, on a shifted 2×2×2 mesh, with the ions' part from the harmonic modes at Γ. One soft mode can dominate that part in a cell.", "known_error": "These weren't themselves checked against measurements. In 356 oxide cells both constants were a median 2% above those of a method in VASP, whose static constant erred by about 25% against measured oxides. That one was 1.6 to 1.8 times too high for five of nine films with much La or Zr, and only 0.4 to 0.6 of the four highest measured constants, those of Nb₂O₅, SrTa₂O₆, LaLuO₃ and a bismuth borate.", "electronic_dielectric_constant": 4.34, "static_dielectric_constant": 19.5, "mean_born_charges_e": {"Ge": 3.8, "Hf": 4.95, "O": -2.4, "Zr": 5.2}}, "run_times": ["r²SCAN+rVV10 relaxation, perturbation theory with a field and Allen–Feldman sums in our DFT code (99 atoms): 667 s on 16 vCPUs (AMD EPYC)."]}